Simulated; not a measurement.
{"formula": "TaCu2Au3", "space_group": "P4/mmm", "property": "electric field gradients and quadrupole couplings", "method": {"name": "r²SCAN", "program": "dft", "known_error": "In our tests on 74 crystals, 83 quadrupole couplings of various elements lay typically 10% from the measured ones, and within 25% four times in five, though small ones can be far off."}, "notes": ["The gradients are for atoms at rest. Vzz is the tensor's principal value of largest size. A coupling is the size of eQVzz/h, for the isotope's tabulated quadrupole moment Q (Stone, IAEA, INDC(NDS)-0833, 2021). A site's number counts its element's sites in the structure's order. The gradients are calculated with harder PAW data than usual, which can change the gradients at elements other than Au by about a tenth.", "Spin–orbit coupling is left out, which can move the gradients at and beside Ta and Au. In our tests it moved some heavy elements' by next to nothing, and Bi's in Bi₂Se₃ by over half."], "caution": "Some of these results are doubtful; see the notes after them.", "structure": {"cell": {"a": 2.927, "c": 10.813}, "sites": [["Ta", "1a", 0, 0, 0], ["Cu", "2g", 0, 0, 0.3442], ["Au", "1d", 0.5, 0.5, 0.5], ["Au", "2h", 0.5, 0.5, 0.184]], "relaxed_in": "r²SCAN", "starting_structure": "a calculated one from the Alexandria database"}, "values": {"sites": {"Ta": {"Vzz_1e21_V_per_m2": 13.2, "asymmetry": 0.0, "isotope": "181Ta", "quadrupole_coupling_size_MHz": 1015, "highest_NQR_line_MHz": 217}, "Cu": {"Vzz_1e21_V_per_m2": 0.47, "asymmetry": 0.0, "isotope": "63Cu", "quadrupole_coupling_size_MHz": 2.51, "highest_NQR_line_MHz": 1.25}}}, "ground_state": {"method": "r²SCAN", "program": "dft", "energy_above_hull_meV_per_atom": 39, "magnetic_order": "none"}, "notes_on_the_results": {"notes": ["At Au1, a coarser mesh of k-points changes the gradient by 23%.", "By Löwdin's projections, Au1's d orbitals hold 9.77 electrons, and dxy + dx²−y² − (dxz + dyz)/2 − dz² is −0.01, with z along the axis of Vzz; Au2's d orbitals hold 9.61 electrons, and dxy + dx²−y² − (dxz + dyz)/2 − dz² is +0.03, with z along the axis of Vzz. These counts move charge from anions to cations, so they compare only between sites with like neighbours, and to about 0.03 electron. A positive imbalance makes Vzz more positive, but uneven p orbitals, which aren't counted, often outweigh it.", "At Ta and Cu, a coarser mesh of k-points may change the gradient by up to a quarter, or by 0.04 × 10²¹ V/m² where it is small."]}, "run_times": {"this_property": ["r²SCAN single point with electric field gradients (6 atoms, 4,232 k-points, 800 eV cutoff): 43 s on 16 vCPUs (AMD EPYC).", "r²SCAN single point with electric field gradients (6 atoms, 1,936 k-points, 800 eV cutoff): 59 s on 4 vCPUs (AMD EPYC).", "r²SCAN single point (6 atoms, 972 k-points): 24 s on 4 vCPUs (AMD EPYC).", "Together these used 17 vCPU-minutes."]}}